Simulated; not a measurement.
{"formula": "CaO2", "space_group": "C2/c", "property": "point defect", "of": {"defect": "S on O's site"}, "method": {"name": "HSE06 supercell at one k-point, with the atoms held where r²SCAN left them after a search in PBEsol, and corrected for its size", "program": "VASP 6.6.1, with our DFT code for the band gap and the permittivities, and pydefect 0.10.1 for the correction", "known_error": "This sort of defect wasn't checked systematically, but donors' levels deeper than 0.1 eV were 0.3 eV from measured ones on average, and anion vacancies' 0.5 eV; it binds localised holes less deeply than our study in r²SCAN, by up to 2 eV in the widest gaps."}, "notes": ["Charges from +2 to −2 were calculated, in a supercell of 72 atoms whose images lie 10.4 Å apart. There, at one mean-value k-point, away from Γ, VASP relaxed 20 defect structures with PBEsol, and then, with r²SCAN, the best at each charge that the defect held. A relaxation stops, often at its first step in the second functional, once it is predicted to gain under 4 meV more in the first or 8 meV in the second, and that gain is counted. One that runs out of steps may have up to 50 meV left. The size correction (after Kumagai and Oba) uses a static permittivity of 8.0 to 10.2 by axis.", "VASP then ran HSE06 on six of the defect's structures and on the perfect cell, with the atoms held. Those are the states that were stable in r²SCAN or might become so, and the hybrid hasn't tested any other charge. The valence-band top is the perfect cell's highest level, moved by r²SCAN's step from its k-point to the true top, and the gap of 5.3 eV is HSE06's by our DFT code.", "An electron that might trap itself beside it wasn't sought. Only the nearest neighbours are listed, so longer bonds may be left out.", "The remaining notes are on the crystal's structure and ground state.", "The gap in r²SCAN is typically 20 to 30% too narrow, by our tests."], "caution": "Some of these results are doubtful; see the notes after them.", "structure": {"cell": {"a": 7.085, "b": 3.557, "c": 6.691, "beta": 118.87}, "sites": [["Ca", "4e", 0, 0.1578, 0.25], ["O", "8f", 0.1662, 0.3433, 0.0197]], "relaxed_in": "r²SCAN", "starting_structure": "a calculated one from the Open Quantum Materials Database"}, "values": {"host_band_gap_eV": 5.3, "stable_charges": null, "transition_levels": [{"charges": "+2/+1", "above_valence_band_eV": 0.12, "below_conduction_band_eV": 5.18}, {"charges": "+1/0", "above_valence_band_eV": 1.37, "below_conduction_band_eV": 3.93}, {"charges": "0/-2", "above_valence_band_eV": null, "below_conduction_band_eV": null}]}, "ground_state": {"method": "r²SCAN", "program": "our DFT code", "energy_above_hull_meV_per_atom": 0, "magnetic_order": "none"}, "notes_on_the_results": {"notes": ["The study in r²SCAN has these doubts. At a charge of −2, but for the move of the conduction-band bottom to HSE06's, electrons are bound hardly more deeply than in the perfect crystal, if at all, and may lie on the host. So that charge isn't counted. By this method a hole also traps itself in the perfect crystal, by 1.00 eV, so no more than the rest of its depth binds it to the defect. Whether a charge more negative than 0 is stable isn't known, since that turns on an energy that this method can't give. The hybrid ran only on its structures, so a level beside a charge of −2 isn't settled here either.", "As the Fermi level rises through the gap, the defect's charge seems to go from +2 to +1, then 0, then −2. (+2/+1) lies 0.12 eV above the valence-band top and 5.18 eV below the conduction-band bottom. (+1/0) lies 1.37 eV above the valence-band top and 3.93 eV below the conduction-band bottom. (0/−2) isn't settled, and came out 2.81 eV above the valence-band top and 2.50 eV below the conduction-band bottom. It takes more than one electron at once (negative U), and there the charge −1 lies 0.17 eV higher.", "Counting from the valence-band top, the study from r²SCAN's energies, in the same gap, has (+2/+1) unsettled at 0.02 eV; (+1/0) at 1.76 eV; (0/−2) at 2.57 eV. That study's energy at a charge of +1 isn't plain r²SCAN's, whose self-interaction tends to spread a carrier. The trapped hole's energy is taken from its orbital, as calculated in the same structure without that carrier. Not all of that study's levels are settled.", "At a charge of 0, it has 2 O at 1.60 Å, where O had 1 O at 1.49 Å, and lies 0.5 Å off the site, and one O atom has moved 1.4 Å towards the defect's site. At a charge of +1, with one unpaired electron and 82% of the atoms' spin on one S and two O, it has 2 O at 1.52 Å, where O had 1 O at 1.49 Å, and lies 0.6 Å off the site, and one O atom has moved 1.5 Å towards the defect's site. At a charge of −2, it has 2 O at 1.60 Å, where O had 1 O at 1.49 Å, and lies 0.6 Å off the site, and one O atom has moved 1.4 Å towards the defect's site. At a charge of +2, it has 2 O at 1.50 Å, where O had 1 O at 1.49 Å, and lies 0.7 Å off the site, and one O atom has moved 1.4 Å towards the defect's site.", "At a charge of +2, HSE06 leaves a force of 2.1 eV/Å, net of any in the perfect cell, on an atom, so that state might gain up to some tenths of an eV by relaxing. With self-interaction taken out, the study in r²SCAN traps a hole 1.76 eV from the valence-band top, at a charge of +1. Methods can differ by half an eV or more on such a carrier, even on one structure.", "That near the valence-band top, and at so high a charge, (+2/+1) may not lie in the gap at all, given the error of the correction for the cell's size.", "In the study in r²SCAN, the last hole at a charge of +2 is bound hardly more deeply, if at all, than one that traps itself in the perfect crystal, which gains 1.00 eV with its self-interaction avoided. So it may belong or pass to the host, and that charge may not be stable. HSE06 often makes so wide a gap too narrow, by a few tenths of an eV or, in the widest, by over 2 eV, so levels may lie further from one edge or both than is given, and one just inside the true gap may be missed."]}, "run_times": {"this_property": ["Our DFT code, r²SCAN single point (6 atoms, 144 k-points): 5 s on 4 vCPUs (AMD EPYC).", "Our DFT code, HSE06 single point with band energies (6 atoms, 81 k-points, bands at 5 k-points): 21 s on 16 vCPUs (AMD EPYC).", "Our DFT code, r²SCAN single point with band energies (6 atoms, 256 k-points, bands at 4 k-points): 7 s on 4 vCPUs (AMD EPYC).", "Our DFT code, r²SCAN DFPT Γ-point phonons, permittivity and Born charges with their ground state (6 atoms, 144 k-points, further k-points of its own for the field's response): 11 s on 16 vCPUs (AMD EPYC).", "pydefect, finite-size charge corrections, 37 runs: 2 to 4 s each on 4 vCPUs (AMD EPYC), summing to 1.7 min.", "Its runs, timed or not, include those on the perfect crystal, and the semilocal search for the defect's structures."]}}